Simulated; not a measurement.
{"formula": "Ce4O3N", "space_group": "Pm-3m", "property": "band gap", "method": {"name": "HSE06, without phonons or spin–orbit coupling", "program": "dft", "known_error": "In our tests HSE06 left no gap in two magnets that are measured to have one of about 1 eV or more."}, "notes": ["The calculation keeps the crystal's symmetry, so it could miss a gap that needs orbitals or charges to order, or atoms to pair.", "The remaining notes are on the crystal's structure and ground state.", "r²SCAN leaves the 4f electron of trivalent Ce at the Fermi level, which can make an insulator a metal. A partly filled 4f shell has several states in r²SCAN, and a calculation can end in one that is up to 0.1 eV per atom above the lowest.", "Without a U, r²SCAN can turn an insulating oxide or halide with moments into a metal.", "r²SCAN can give a metal moments that are too large, or that the real one lacks, and can choose the wrong order."], "caution": "Some of these results are doubtful; see the notes after them.", "values": {"band_gap_eV": 0.0, "sizes_of_the_largest_moments_within_atomic_spheres_μB": {"Ce": 0.96}}, "structure": {"cell": {"a": 5.034}, "sites": [["Ce", "1a", 0, 0, 0], ["Ce", "3c", 0, 0.5, 0.5], ["O", "3d", 0.5, 0, 0], ["N", "1b", 0.5, 0.5, 0.5]], "relaxed_in": "r²SCAN", "starting_structure": "a calculated one from the Alexandria database"}, "ground_state": {"method": "r²SCAN", "program": "dft", "energy_above_hull_meV_per_atom": 10, "band_gap_eV": 0.0, "magnetic_order": "antiferromagnetic"}, "notes_on_the_results": {"notes": ["HSE06's state is the lower of two that were found with the d or f orbitals filled differently, by 2 meV per atom."]}, "run_times": {"this_property": ["HSE06 single point with band energies, 2 runs (16 atoms, 4×4×4 k-mesh, bands at 6 k-points, spin-polarised): 6.2 to 9.8 min each on 16 vCPUs.", "PBEsol+U single point, 2 runs (16 atoms, 2×2×2 k-mesh, spin-polarised): 12 to 27 s each on 4 vCPUs (Intel Xeon).", "PBEsol+U search for the lowest filling of the orbitals (16 atoms, 2×2×2 k-mesh, spin-polarised, light settings): 1.7 min on 4 vCPUs (Intel Xeon).", "Together these used 4.4 vCPU-hours."]}}